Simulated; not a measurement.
{"formula": "Y4TiSi2O9F6", "space_group": "Cmcm", "property": "vacancy", "of": {"defect": "Ti vacancy", "charge": 0}, "method": {"name": "r²SCAN supercell, relaxed in a fixed cell", "program": "dft", "known_error": "In 25 pure metals the vacancy's energy was 0.3 eV from the measured one on average and up to 1.1 eV off, and five vacancies other than O's in compounds with a gap were 0.2 to 1.1 eV too low; no alloy or metallic compound was checked, and of magnetic compounds only two oxides, whose O vacancies were 0.3 and 0.9 eV too high."}, "notes": ["It is in a supercell of 88 atoms that repeats every 10.6 Å.", "In the compound the chemical potential of Ti is at most its element's, and wherever it is lower, the vacancy costs less by as much.", "Only the neutral defect was calculated, though in a crystal with a gap a charged one may cost less.", "The remaining notes are on the crystal's structure and ground state.", "In a wide-gap oxide of Ti, V, Nb, Ta, Mo or W, the gap in r²SCAN is typically 0 to 15% below the measured edge of absorption, by our tests."], "caution": "Some of these results are doubtful; see the notes after them.", "values": {"formation_energy_with_its_atom_put_in_its_element_eV": 15.31, "element_as": "ω-Ti (space group P6/mmm, lower in r²SCAN than its usual form)", "change_of_net_moment_muB": 0.0}, "structure": {"cell": {"a": 14.89, "b": 10.583, "c": 7.05}, "sites": [["Y", "8g", 0.1301, 0.2071, 0.25], ["Y", "8g", 0.1462, 0.5645, 0.25], ["Ti", "4a", 0, 0, 0], ["Si", "8g", 0.157, 0.8797, 0.25], ["O", "4c", 0, 0.0631, 0.25], ["O", "8g", 0.2086, 0.0147, 0.25], ["O", "8g", 0.2189, 0.7533, 0.25], ["O", "16h", 0.0942, 0.1268, 0.5573], ["F", "4c", 0, 0.3042, 0.25], ["F", "4c", 0, 0.5898, 0.25], ["F", "16h", 0.1417, 0.3873, 0.0618]], "relaxed_in": "r²SCAN", "starting_structure": "a calculated one from the Materials Project"}, "ground_state": {"method": "r²SCAN", "program": "dft", "energy_above_hull_meV_per_atom": 0, "magnetic_order": "none"}, "notes_on_the_results": {"notes": ["With no atom moved, it would take 19.43 eV in a run without spin, and perhaps far less with spin.", "Relaxing moves the nearest atoms: 6 O by between 0.85 Å inwards and 0.37 Å outwards. That counts only the distance from the site, and the whole move is up to 1.91 Å. The distances that shorten by 0.4 Å or more, to under 3.6 Å, are 1 F–Ti from 3.67 to 2.13 Å, 1 O–O from 2.80 to 1.44 Å, 1 O–O from 2.67 to 1.47 Å, 1 O–Y from 3.62 to 3.13 Å, 1 O–Y from 4.94 to 3.24 Å, 1 O–Si from 3.04 to 2.53 Å and 11 more, which may include new bonds. One further F atom moves by 1.8 Å.", "The crystal's gap in r²SCAN is 3.29 eV, and the vacancy leaves 4.0 electrons in it, about 0.4 eV above the valence band. Further filled levels lie up to about 0.3 eV above the valence band.", "A learned potential (PET-OMat) gave DFT its first guess. It also pushed the atoms around this vacancy to look for other minima, and the lowest that it reached in that way led DFT to the form that counts. Such a search can miss a still lower one. Eight further starting structures for DFT had a new bond or two between the vacancy's anions, or one anion moved into the empty site. Those gave no clearly lower form. Also relaxed: the same site from its first guess, 0.94 eV higher (its largest move is O's 0.39 Å); the same site from a starting structure with bonded anions, 1.06 eV higher (its largest move is O's 0.77 Å and its shortest new contact is O–O at 1.50 Å); the same site from a starting structure with an anion in the empty site, 1.17 eV higher (its largest move is O's 1.71 Å, its shortest new contact is O–O at 1.40 Å and its highest filled level lies about 0.7 eV above the valence band); the same site from a starting structure with bonded anions, 1.72 eV higher; the same site from a starting structure with bonded anions, 3.66 eV higher."]}, "run_times": {"this_property": ["The learned potential PET-OMat, relaxations of a supercell with a vacancy (87 atoms, 1 defect position): 95 s on 16 vCPUs (Intel Xeon).", "r²SCAN relaxation in a fixed cell, 17 runs (8 k-points): from 50 s (87 atoms, 9 steps) to 3.9 min (87 atoms, spin-polarised, 12 steps) on 16 vCPUs, summing to 28 min.", "r²SCAN single point, 30 runs: from 7 s (87 atoms, 8 k-points) to 1.7 min (87 atoms, 8 k-points, spin-polarised) on 16 vCPUs, summing to 25 min.", "r²SCAN single point (44 atoms, 16 k-points): 20 s on 4 vCPUs (Intel Xeon).", "Together these used 15 vCPU-hours.", "Its runs, timed or not, include those on the perfect crystal, but not any shared ones behind its element's energy."]}}